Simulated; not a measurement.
{"formula": "CoSbS", "space_group": "P2_13", "property": "band gap", "method": {"name": "HSE06, without phonons or spin–orbit coupling, but for the values that name the coupling", "program": "dft", "known_error": "In our tests on eight compounds of Cr, Fe, Co or Ni without moments, HSE06's gap was always wider than the measured one, by 0.5 to 2.3 eV, about as much as it lay above plain r²SCAN's."}, "notes": ["If this gap lies between the filled and the empty d levels of Co, HSE06 may overstate it, since in pyrite it sets such levels over 1 eV farther apart than GW does (Zhang and Jiang, 2021, Front. Chem. 9, 747972).", "HSE06's band edges were sought on its k-mesh, at points where the ground state's bands lie at or near their edges, and where its own levels pointed to a narrower gap. So a place that symmetry doesn't fix is usually taken from those bands, and is only rough.", "The change that spin–orbit coupling makes to the gap is from HSE06 made self-consistent with it.", "Coordinates of k are in the reciprocal axes of the conventional cell.", "The remaining notes are on the crystal's structure and ground state.", "A real form can lie above another if it is made at high pressure or temperature. DFT can also misrank two forms, as r²SCAN puts rutile above anatase, and hcp Co above bcc."], "caution": "The crystal's structure or ground state is in some doubt; see the notes after the results.", "values": {"band_gap_eV": 1.4, "gap_type": "indirect", "valence_top_at": "near k = (0.33, 0, 0.31)", "conduction_bottom_at": "near k = (0.11, 0, 0)", "least_direct_gap_eV": 1.59, "least_direct_gap_at": "near k = (0.25, 0, 0)", "band_gap_with_spin_orbit_eV": 1.33, "least_direct_gap_with_spin_orbit_eV": 1.56}, "measured": ["Measured on CoSbS (Pbca): band gap 0.69 eV (undoped, from high-temperature resistivity, Arrhenius fit of resistivity).", "Measured on CoSbS (Pbca): band gap 0.62 eV (single crystal, 10 K, absorption edge in optical conductivity).", "Measured on CoSbS (Pbca): band gap 0.69 eV (polycrystal, Arrhenius slope of the intrinsic resistivity above 700 K)."], "structure": {"cell": {"a": 5.832}, "sites": [["Co", "4a", 0.017, 0.017, 0.017], ["Sb", "4a", 0.3734, 0.3734, 0.3734], ["S", "4a", 0.6216, 0.6216, 0.6216]], "relaxed_in": "r²SCAN", "starting_structure": "a calculated one from the Materials Project"}, "ground_state": {"method": "r²SCAN", "program": "dft", "energy_above_hull_meV_per_atom": 21, "band_gap_eV": 0.81, "band_gap_with_spin_orbit_eV": 0.76, "magnetic_order": "none"}, "notes_on_the_results": {"notes": ["The remaining notes are on the crystal's structure and ground state.", "The crystal lies 21 meV per atom above another structure of this formula, a measured one (COD 9004094) in space group Pbca."]}, "run_times": {"this_property": ["HSE06 single point with band energies, 2 runs (12 atoms): 34 s (3×3×3 k-mesh, bands at 3 k-points) and 59 s (5×5×5 k-mesh, bands at 7 k-points) on 16 vCPUs.", "HSE06+SOC single point with band energies (12 atoms, 3×3×3 k-mesh, bands at 3 k-points): 2.8 min on 16 vCPUs (AMD EPYC).", "Together these used 70 vCPU-minutes."]}}